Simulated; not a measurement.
{"formula": "GaAs", "space_group": "F-43m", "property": "a dopant's or impurity's charge states, levels and formation energy", "of": {"defect": "K on Ga's site"}, "series": ["Guests on Ga's site in GaAs (F-43m)", "K on Ga's site in different crystals"], "results": {"r²SCAN": {"method": {"name": "r²SCAN supercell at one k-point, searched from several starting structures in PBEsol, corrected for its size, and set against HSE06's band edges, with the energies of the states that are stable or nearly so from a larger supercell of 128 atoms at four k-points", "program": "VASP 6.6.1 for the supercells and the alignment of the band edges, and our DFT code for the host's permittivities, gap in HSE06 and competing phases, with our own scripts for the search, the relaxations and the size correction", "known_error": "As it's run here, against 16 measured levels of s and p elements on a site (12 in Si or Ge), this method was 0.09 eV off on average, or 7% of the gap (34% at worst), where guessing mid-gap is 31% off. That passed our mark. It gave no value for 2 more. The tests of the method as it's run here weren't blind: the calculation, and our rules for which values count, were refined after results on those cases had been seen, though nothing was fitted to them. Formation energies were checked only for 8 interstitial 3d metals in Si, and were 0.43 eV (16%) from measured ones on average, and mostly too low.", "formation_energies": "They are VASP's, all raised by 0.01 eV, which is our DFT code's difference from it on single points at a charge of −1, each with its own elements. That is because VASP's PAW files here are lighter."}, "values": {"host_band_gap_in_HSE06_eV": 1.36, "stable_charges": [0, -1, -2], "further_charges_may_be_stable": true, "transition_levels": [{"charges": "0/-1", "above_valence_band_eV": 0.44, "below_conduction_band_eV": 0.91}, {"charges": "-1/-2", "above_valence_band_eV": 0.78, "below_conduction_band_eV": 0.58}], "formation_energy_with_fermi_level_at_valence_band_top_eV": {"0": 3.86, "-1": 4.3, "-2": 5.08}, "formation_energy_with_fermi_level_in_mid_gap_eV": 3.62, "growth_for_these_energies": {"favours_the_defect": "most", "chemical_potentials_from_elements_at_0_K_eV": {"K": -1.08, "Ga": -0.71}, "in_equilibrium_with": ["solid K₃As₇ from the Materials Project", "solid K₂Ga₂As₃ from the Materials Project"]}, "unpaired_electrons": {"0": 0, "-1": 1, "-2": 0}, "capture_of_a_carrier": {"check_of_the_relaxation_energy": {"method": "r²SCAN in VASP, on its own structures, corrected for each cell's size", "in_the_first_supercell_at_one_k_point_eV": 0.34, "in_128_atoms_with_four_k_points_eV": 0.19, "note": "If the defect's level is nearly degenerate, those four can hide a real Jahn–Teller distortion, and that cell's value may itself be too low."}, "doubt": "In r²SCAN a larger supercell with four k-points makes the relaxation energy 44% lower. If the defect's level is nearly degenerate, those four can hide a real Jahn–Teller distortion, and that cell's value may itself be too low. Neither cell's value is known to be right. This capture's own is the first cell's, so it and the distance, Huang–Rhys factor, barrier and emission that go with it can't be trusted. The zero-phonon line doesn't depend on it.", "charge_before": -2, "captures": "hole", "zero_phonon_line_eV": 0.78, "relaxation_energy_eV": 0.34, "mean_phonon_energy_meV": 14, "huang_rhys_factor": null, "classical_barrier_to_nonradiative_capture_eV": null, "emission_peak_if_radiative_eV": null, "emission_width_at_300_K_eV": null}}, "bader_charges": {"method": "Bader's partition of r²SCAN's density in our DFT code, on VASP's structures and spins, in units of e. They are usually much smaller than formal charges.", "by_the_cell's_charge": {"0": {"guest": 0.72, "atom_that_it_replaces": 0.77, "nearest_neighbours": [{"element": "Ga", "count": 3, "mean_charge": 0.72, "in_the_perfect_crystal": 0.77}, {"element": "As", "count": 6, "mean_charge": -0.74, "in_the_perfect_crystal": -0.77}]}, "−1": {"guest": 0.71, "atom_that_it_replaces": 0.77, "nearest_neighbours": [{"element": "Ga", "count": 2, "mean_charge": 0.7, "in_the_perfect_crystal": 0.77}, {"element": "As", "count": 4, "mean_charge": -0.76, "in_the_perfect_crystal": -0.77}]}, "−2": {"guest": 0.7, "atom_that_it_replaces": 0.77, "nearest_neighbours": [{"element": "Ga", "count": 2, "mean_charge": 0.66, "in_the_perfect_crystal": 0.77}, {"element": "As", "count": 4, "mean_charge": -0.8, "in_the_perfect_crystal": -0.77}]}}}, "second_code": {"method": "Our DFT code repeated the stable states in r²SCAN as single points on VASP's structures and spins, with its own PAW files and its own energies of the elements. It then searched each for a lower electronic state, with the spin free and the atoms held. The structures, the band edges, any change in a larger supercell and any hydrogen-like estimate are taken from the first calculation, so those aren't checked.", "levels_above_valence_band": {"(0/−1)": {"VASP_eV": 0.44, "dft_eV": 0.45, "difference_as_percent_of_the_gap": 0.4}, "(−1/−2)": {"VASP_eV": 0.78, "dft_eV": 0.78, "difference_as_percent_of_the_gap": -0.1}}, "formation_energy_from_the_elements_in_mid_gap": {"VASP_eV": 3.24, "dft_eV": 3.25, "difference_as_percent": 0.3}, "search_by_charge": {"0": "It found no state more than 0.05 eV lower.", "−1": "It found no state more than 0.05 eV lower.", "−2": "It found no state more than 0.05 eV lower."}}, "g0w0": {"method": "Our DFT code ran G₀W₀ from r²SCAN, without spin–orbit coupling, on the host's own cell, with a k-mesh of 4×4×4, and on the defect's closed shells, with the supercell's 54 sites and one k-point. A closed shell's quasiparticle gives the level with the atoms held, and our own code corrects that for the cell's size, taking its charge as a point. VASP's energy of the relaxation that follows is added where an electron leaves, and subtracted where one arrives. A level that takes several electrons at once is the mean of its steps. These levels weren't converged in the cell's size or checked against measurements, and a d or f level can depend strongly on the functional from which G₀W₀ starts.", "host's_gap_eV": 1.41, "levels": {"(0/−1)": {"r²SCAN's_level_as_percent_of_HSE06's_gap": 33, "G₀W₀'s_level_above_its_valence_band_eV": 0.6, "as_percent_of_its_gap": 42, "steps": [{"from_charge": 0, "to_charge": -1, "G₀W₀'s_level_with_the_atoms_held_eV": 1.79, "r²SCAN's_relaxation_energy_eV": 0.54, "change_in_a_larger_supercell_eV": -0.65}]}, "(−1/−2)": {"r²SCAN's_level_as_percent_of_HSE06's_gap": 57, "G₀W₀'s_level_above_its_valence_band_eV": 0.84, "as_percent_of_its_gap": 59, "steps": [{"from_charge": -2, "to_charge": -1, "G₀W₀'s_level_with_the_atoms_held_eV": 0.82, "r²SCAN's_relaxation_energy_eV": 0.34, "change_in_a_larger_supercell_eV": -0.33}]}}}}, "HSE06": {"method": {"name": "HSE06 supercell at one k-point, with the atoms relaxed from where r²SCAN left them after a search in PBEsol, and corrected for its size, with r²SCAN's changes of energy in a larger supercell of 128 atoms at four k-points", "program": "Our DFT code, after the semilocal runs in VASP 6.6.1, with our own scripts for the search, the relaxations and the size correction", "known_error": "As it's run here, against 18 measured levels of s and p elements on a site (13 in Si or Ge), this method was 0.08 eV off on average, or 9% of the gap (36% at worst), and mostly too high, where guessing mid-gap is 32% off. That passed our mark. The tests of the method as it's run here weren't blind: the calculation, and our rules for which values count, were refined after results on those cases had been seen, though nothing was fitted to them."}, "values": {"host_band_gap_eV": 1.36, "stable_charges": [0, -1, -2], "further_charges_may_be_stable": true, "transition_levels": [{"charges": "0/-1", "above_valence_band_eV": 0.52, "below_conduction_band_eV": 0.84}, {"charges": "-1/-2", "above_valence_band_eV": 0.73, "below_conduction_band_eV": 0.62}], "capture_of_a_carrier": {"check_of_the_relaxation_energy": {"method": "r²SCAN in VASP, on its own structures, corrected for each cell's size", "in_the_first_supercell_at_one_k_point_eV": 0.34, "in_128_atoms_with_four_k_points_eV": 0.19, "note": "If the defect's level is nearly degenerate, those four can hide a real Jahn–Teller distortion, and that cell's value may itself be too low."}, "doubt": "In r²SCAN a larger supercell with four k-points makes the relaxation energy 44% lower. If the defect's level is nearly degenerate, those four can hide a real Jahn–Teller distortion, and that cell's value may itself be too low. Neither cell's value is known to be right. This capture's own is the first cell's, so it and the distance, Huang–Rhys factor, barrier and emission that go with it can't be trusted. The zero-phonon line doesn't depend on it.", "charge_before": -2, "captures": "hole", "zero_phonon_line_eV": 0.73, "relaxation_energy_eV": 0.36, "mean_phonon_energy_meV": 15, "huang_rhys_factor": null, "classical_barrier_to_nonradiative_capture_eV": null, "emission_peak_if_radiative_eV": null, "emission_width_at_300_K_eV": null}}}, "DD-RSH-CAM": {"method": {"name": "DD-RSH-CAM supercell at one k-point, with the atoms relaxed from where r²SCAN left them after a search in PBEsol, and corrected for its size, with r²SCAN's changes of energy in a larger supercell of 128 atoms at four k-points", "program": "Our DFT code, after the semilocal runs in VASP 6.6.1, with our own scripts for the search, the relaxations and the size correction", "known_error": "As it's run here, against 16 measured levels of s and p elements on a site (13 in Si or Ge), this method was 0.10 eV off on average, or 10% of the gap (42% at worst), and mostly too high, where guessing mid-gap is 31% off. That passed our mark. It gave no value for 2 more. The tests of the method as it's run here weren't blind: the calculation, and our rules for which values count, were refined after results on those cases had been seen, though nothing was fitted to them."}, "values": {"host_band_gap_eV": 1.57, "stable_charges": [0, -1, -2], "further_charges_may_be_stable": true, "transition_levels": [{"charges": "0/-1", "above_valence_band_eV": 0.59, "below_conduction_band_eV": 0.98}, {"charges": "-1/-2", "above_valence_band_eV": 0.8, "below_conduction_band_eV": 0.77}], "capture_of_a_carrier": {"check_of_the_relaxation_energy": {"method": "r²SCAN in VASP, on its own structures, corrected for each cell's size", "in_the_first_supercell_at_one_k_point_eV": 0.34, "in_128_atoms_with_four_k_points_eV": 0.19, "note": "If the defect's level is nearly degenerate, those four can hide a real Jahn–Teller distortion, and that cell's value may itself be too low."}, "doubt": "In r²SCAN a larger supercell with four k-points makes the relaxation energy 44% lower. If the defect's level is nearly degenerate, those four can hide a real Jahn–Teller distortion, and that cell's value may itself be too low. Neither cell's value is known to be right. This capture's own is the first cell's, so it and the distance, Huang–Rhys factor, barrier and emission that go with it can't be trusted. The zero-phonon line doesn't depend on it.", "charge_before": -2, "captures": "hole", "zero_phonon_line_eV": 0.8, "relaxation_energy_eV": 0.37, "mean_phonon_energy_meV": 15, "huang_rhys_factor": null, "classical_barrier_to_nonradiative_capture_eV": null, "emission_peak_if_radiative_eV": null, "emission_width_at_300_K_eV": null}}}}, "formation_energy_from_the_elements_in_mid_gap": {"about": "The guest comes from its element at 0 K, and any atom that it replaces returns to its own, so no compound limits their chemical potentials. The Fermi level is in the middle of HSE06's gap, and each method has its own lowest charge there. The elements have r²SCAN's structures and magnetic orders in each method, but for weak moments and moves worth under 0.05 eV, and any change that r²SCAN found in a larger supercell is added in each. Unless it's noted otherwise, the r²SCAN and rev-vdW-DF2 values are VASP's, shifted by our DFT code's difference from it on single points in r²SCAN. The HSE06 value comes from the same code and supercells as its levels, with no dispersion forces. The rev-vdW-DF2 value comes from single points in VASP on r²SCAN's structures and spins, at each charge within 0.5 eV of the lowest in r²SCAN. HSE06's and rev-vdW-DF2's formation energies haven't been checked against measurements.", "r²SCAN": {"program": "VASP, shifted towards our DFT code", "charge": -1, "energy_eV": 3.25}, "HSE06": {"program": "our DFT code", "charge": -1, "energy_eV": 3.67, "by_charge_with_fermi_level_at_valence_band_top_eV": {"0": 3.83, "−1": 4.35, "−2": 5.08}}, "rev-vdW-DF2": {"program": "VASP, shifted towards our DFT code", "charge": -1, "energy_eV": 2.81}, "agreement": {"on_the_sign": "they agree", "spread_eV": 0.86, "spread_as_percent_of_the_mean_size": 27}}, "explaining_quantities": {"about": "These are for the first supercell, and the charges that came out stable, except those whose energy is only an estimate. Each functional relaxes from the last one's structure, and stops once it's predicted to gain under 8 meV more (16 in r²SCAN, after its first step), so distances may be a few hundredths of an Å off its own minimum, or still the last one's. One k-point can split bonds that should be equal, by as much as 6% for a soft centre in a narrow gap, and so a splitting of that size doesn't show a real distortion. A guest's move off its site may be false too. Orbitals are Kohn–Sham ones at the supercell's one k-point, which misses the band edges, and count from that functional's own valence-band top with no correction for the cell's charge, so they aren't transition levels. The nearest atoms needn't all be bonded.", "host_band_edges_on_r²SCAN's_structure_with_the_mean_potentials_aligned": {"r²SCAN": {"valence_band_top_eV": 0.0, "conduction_band_bottom_eV": 0.93}, "HSE06": {"valence_band_top_eV": -0.17, "conduction_band_bottom_eV": 1.19}}, "host_static_permittivity_in_r²SCAN_principal_values": [13.6, 13.6, 13.6], "r²SCAN": {"moments_and_shares": "within VASP's atomic spheres", "nearest_atoms_of_the_replaced_atom_Å": {"As": [2.45, 2.45, 2.45, 2.45]}, "by_charge": {"0": {"nearest_atoms_Å": {"As": [2.84, 2.87, 3.09, 3.1, 3.36, 3.37], "Ga": [3.31, 3.32, 3.46, 3.46]}, "guest_off_its_site_Å": 1.35, "largest_move_of_a_host_atom_Å": 1.15, "the_cell's_moment_μB": 0, "highest_filled_orbital": {"eV": -0.2, "percent_on_the_guest": 3}, "lowest_empty_orbital": {"eV": 1.27, "percent_on_the_guest": 3}}, "-1": {"nearest_atoms_Å": {"As": [2.78, 2.8, 3.02, 3.03], "Ga": [3.29, 3.32]}, "guest_off_its_site_Å": 1.21, "largest_move_of_a_host_atom_Å": 1.15, "the_cell's_moment_μB": 1, "moment_on_the_guest_μB": 0.03, "highest_filled_orbital": {"eV": 0.55, "percent_on_the_guest": 4}, "lowest_empty_orbital": {"eV": 1.01, "percent_on_the_guest": 4}}, "-2": {"nearest_atoms_Å": {"As": [2.81, 2.81, 2.91, 2.96], "Ga": [3.24, 3.31, 3.49]}, "largest_move_of_a_host_atom_Å": 1.39, "the_cell's_moment_μB": 0, "highest_filled_orbital": {"eV": 0.35, "percent_on_the_guest": 4}, "lowest_empty_orbital": {"eV": 1.87, "percent_on_the_guest": 0}}}}, "HSE06": {"moments_and_shares": "Hirshfeld's and Voronoi's, in our DFT code", "nearest_atoms_of_the_replaced_atom_Å": {"As": [2.45, 2.45, 2.45, 2.45]}, "by_charge": {"0": {"nearest_atoms_Å": {"As": [2.85, 2.88, 3.06, 3.06, 3.37, 3.38], "Ga": [3.32, 3.32, 3.47, 3.47]}, "guest_off_its_site_Å": 1.32, "largest_move_of_a_host_atom_Å": 1.16, "the_cell's_moment_μB": 0, "highest_filled_orbital": {"eV": -0.26, "percent_on_the_guest": 3}, "lowest_empty_orbital": {"eV": 1.71, "percent_on_the_guest": 4}}, "-1": {"nearest_atoms_Å": {"As": [2.78, 2.8, 3.0, 3.02], "Ga": [3.29, 3.32]}, "guest_off_its_site_Å": 1.2, "largest_move_of_a_host_atom_Å": 1.16, "the_cell's_moment_μB": 1, "moment_on_the_guest_μB": 0.05, "highest_filled_orbital": {"eV": 0.49, "percent_on_the_guest": 4}, "lowest_empty_orbital": {"eV": 1.32, "percent_on_the_guest": 4}}, "-2": {"nearest_atoms_Å": {"As": [2.81, 2.82, 2.9, 2.95], "Ga": [3.24, 3.3, 3.47]}, "largest_move_of_a_host_atom_Å": 1.4, "the_cell's_moment_μB": 0, "highest_filled_orbital": {"eV": 0.3, "percent_on_the_guest": 4}, "lowest_empty_orbital": {"eV": 2.31, "percent_on_the_guest": 0}}}}, "DD-RSH-CAM": {"moments_and_shares": "Hirshfeld's and Voronoi's, in our DFT code", "nearest_atoms_of_the_replaced_atom_Å": {"As": [2.45, 2.45, 2.45, 2.45]}, "by_charge": {"0": {"nearest_atoms_Å": {"As": [2.85, 2.88, 3.05, 3.05, 3.34, 3.35], "Ga": [3.31, 3.31, 3.46, 3.46]}, "guest_off_its_site_Å": 1.34, "largest_move_of_a_host_atom_Å": 1.16, "the_cell's_moment_μB": 0, "highest_filled_orbital": {"eV": -0.24, "percent_on_the_guest": 3}, "lowest_empty_orbital": {"eV": 1.77, "percent_on_the_guest": 4}}, "-1": {"nearest_atoms_Å": {"As": [2.78, 2.8, 2.98, 2.99], "Ga": [3.29, 3.31]}, "guest_off_its_site_Å": 1.22, "largest_move_of_a_host_atom_Å": 1.17, "the_cell's_moment_μB": 1, "moment_on_the_guest_μB": 0.05, "highest_filled_orbital": {"eV": 0.53, "percent_on_the_guest": 4}, "lowest_empty_orbital": {"eV": 1.4, "percent_on_the_guest": 4}}, "-2": {"nearest_atoms_Å": {"As": [2.8, 2.81, 2.88, 2.92], "Ga": [3.22, 3.29, 3.46]}, "largest_move_of_a_host_atom_Å": 1.42, "the_cell's_moment_μB": 0, "highest_filled_orbital": {"eV": 0.32, "percent_on_the_guest": 4}, "lowest_empty_orbital": {"eV": 2.38, "percent_on_the_guest": 1}}}}}, "structure": {"host": {"relaxed_in": "r²SCAN", "relaxed_by": "our DFT code", "cell": {"a": 5.668}, "sites": [["Ga", "4a", 0, 0, 0], ["As", "4c", 0.25, 0.25, 0.25]], "starting_structure": "a measured one from the Crystallography Open Database"}, "defect_in_r²SCAN": {"supercell_vectors_Å": [[-8.502, 0.0, 8.502], [0.0, 8.502, 8.502], [-8.502, 8.502, 0.0]], "the_16_nearest_atoms_from_the_guest_by_charge_Å": {"0": [["As", 2.01, -0.14, -2.0], ["As", -2.0, -0.44, 2.01], ["As", -1.05, 2.56, -1.38], ["As", 1.39, 2.56, 1.07], ["Ga", -2.9, -1.59, -0.08], ["Ga", 0.09, -1.59, 2.91], ["As", -1.19, -2.75, -1.51], ["As", 1.53, -2.76, 1.21], ["Ga", 0.29, -1.47, -3.11], ["Ga", 3.12, -1.48, -0.27], ["Ga", -2.56, 1.41, -2.93], ["Ga", 2.95, 1.4, 2.57], ["Ga", -2.66, 1.76, 2.67], ["Ga", 0.17, -4.3, -0.16], ["As", -4.08, -0.06, -1.58], ["As", 1.58, -0.06, 4.09]], "-1": [["As", 1.92, -0.31, -1.98], ["As", -1.92, -0.81, 1.87], ["As", 1.44, 2.44, 1.03], ["As", -1.07, 2.42, -1.48], ["Ga", 0.17, -1.78, 2.76], ["Ga", -2.8, -1.77, -0.22], ["Ga", 3.12, -1.64, -0.34], ["As", 1.6, -2.99, 1.13], ["Ga", 0.29, -1.64, -3.17], ["As", -1.17, -2.98, -1.65], ["Ga", -2.62, 1.36, 2.58], ["Ga", 2.97, 1.27, 2.51], ["Ga", -2.55, 1.26, -3.01], ["As", 1.62, -0.23, 3.99], ["As", -4.04, -0.23, -1.67], ["Ga", 0.21, -4.47, -0.26]], "-2": [["As", 1.88, -0.53, -2.02], ["As", -1.79, -1.37, 1.68], ["As", 1.71, 2.22, 0.78], ["As", -0.89, 2.18, -1.8], ["Ga", 0.4, -2.12, 2.42], ["Ga", -2.5, -2.1, -0.53], ["Ga", -2.44, 0.88, 2.33], ["Ga", 3.26, -1.94, -0.64], ["As", 1.85, -3.36, 0.85], ["Ga", 0.52, -1.94, -3.39], ["Ga", 3.19, 0.96, 2.23], ["As", -0.96, -3.36, -1.98], ["As", 1.83, -0.56, 3.68], ["Ga", -2.35, 0.95, -3.3], ["As", -3.8, -0.56, -1.95], ["Ga", 0.49, 3.68, 2.24]]}}}, "notes": {"on all the methods": ["Charges from 0 to −2 were calculated, in a supercell of 54 atoms whose images lie 12.0 Å apart. There, at one mean-value k-point, away from Γ, VASP relaxed 48 defect structures with PBEsol, and then, with r²SCAN, the best at each charge that the defect held. A relaxation stops, often at its first step in the second functional, once it is predicted to gain under 4 meV more in the first or 8 meV in the second (16 after its first step), and that gain is counted. One that runs out of steps may have up to 50 meV left. The size correction (after Kumagai and Oba) uses a static permittivity of 13.6. Of the structures in PBEsol, 36 began from random distortions, at charges of 0, −1 and −2. Where PBEsol left other forms near the best there, the lowest few were relaxed in r²SCAN too. Last, three in PBEsol began from the best structure of a nearby charge. That stage found no clearly lower state that is counted. Since the first supercell's size can decide between close structures, one more of them, at a charge of 0, was relaxed in r²SCAN in a larger one too. No clearly lower state came of that.", "No run was made at a positive charge, since the search stops where PBEsol shows no level of the defect's own for more holes, so such a state isn't ruled out.", "This K has no valence electron left to give once the defect's charge is −2, so at 0 the further holes are on the host's atoms.", "At a charge of 0 the larger supercell changed the energy by far more than is usual, so the two cells may have relaxed to different structures, and the energies and levels there are less sure.", "Only the nearest neighbours are listed, so longer bonds may be left out.", "Every value leaves out spin–orbit coupling, which in r²SCAN narrows the host's gap by 0.11 eV (11%).", "The host was relaxed with its symmetry kept. On a coarser k-mesh that both codes took, VASP's gap with the supercell's PAW files differs from our DFT code's in HSE06 by −0.016 eV (−1.2%), and in DD-RSH-CAM by −0.075 eV (−4.7%). The conduction-band bottom is set by our DFT code's gap, so depths below it from VASP's cells would change by as much against VASP's own.", "DD-RSH-CAM's share of exact exchange comes from the electronic permittivity in r²SCAN, and wasn't made self-consistent. Fitted to the screening in the random-phase approximation on r²SCAN's bands, its inverse range is 1.20 Å⁻¹.", "The search can still miss a lower structure. In 91 settled defects of a random sample, twelve further random starting structures at each charge that they held lowered the least energy at some Fermi level by over 0.1 eV in 11, in r²SCAN's first supercell. The median of those falls was 0.4 eV (17% of the gap), and the largest 1.9 eV. Counting unstable charges too, 27 of 424 states fell by over 0.1 eV. This record's values include no such further random structures.", "To scale any error here, 0.1 eV is 7.4% of this crystal's gap in HSE06. The tests and other runs of ours that the methods' notes cite mostly used earlier builds of the programs."], "on r²SCAN": ["Aligned by the mean electrostatic potential, HSE06's valence-band top lies 0.17 eV below r²SCAN's, and its conduction-band bottom 0.25 eV above r²SCAN's, whose gap is 0.93 eV with the supercell's settings. Unless it is said below, a deep level stays put while those edges move, so its depth changes by that edge's shift.", "With r²SCAN, VASP also relaxed the states that are stable or nearly so in a larger supercell, of 128 atoms whose images lie 16.0 Å apart, and corrected them likewise. That changed their energies by +0.93 eV at 0, +0.27 eV at −1 and −0.05 eV at −2. In that cell they and the perfect crystal were last relaxed with four k-points in place of one, which by itself changed their energies by up to 0.30 eV. The results include those changes, while the structures and the relaxation that follows a capture are the first cell's. Any other charge takes the change of the nearest one that was repeated. Counting from the valence-band top, the first cell alone gave (0/−1) at 1.10 eV; (−1/−2) at 1.10 eV. A still larger cell might move (0/−1), (−1/−2) and the formation energy by up to as much again, either way.", "At a charge of −2, it has 4 As at 2.81 to 2.96 Å and 2 Ga at 3.24 to 3.31 Å, where Ga had 4 As at 2.45 Å, and lies 1.1 Å off the site, and one As atom has moved 1.4 Å away from the defect's site. At a charge of −1, with one unpaired electron and 61% of the atoms' spin on three As, it has 4 As at 2.78 to 3.03 Å and 2 Ga at 3.29 to 3.32 Å, where Ga had 4 As at 2.45 Å, and lies 1.2 Å off the site, and one As atom has moved 1.2 Å away from the defect's site. At a charge of 0, it has 6 As at 2.84 to 3.37 Å and 3 Ga at 3.31 to 3.46 Å, where Ga had 4 As at 2.45 Å, and lies 1.3 Å off the site, and one As atom has moved 1.2 Å away from the defect's site, and two As have formed a bond of 2.64 Å.", "At a charge of −2 the defect can capture a hole from the valence-band top, which frees 0.78 eV. The atoms then move, by 6.2 amu^½ Å in mass-weighted distance, and give 0.34 eV to phonons. By the forces that set off that motion, the phonons' mean energy is 14 meV. Any error in HSE06's gap passes into these energies. In our tests of an earlier version of this method in GaN, emission peaks were 0.15 to 0.9 eV too low, or 4 to 26% of its gap. In r²SCAN a larger supercell with four k-points makes the relaxation energy 44% lower. If the defect's level is nearly degenerate, those four can hide a real Jahn–Teller distortion, and that cell's value may itself be too low. Neither cell's value is known to be right. This capture's own is the first cell's, so it and the distance, Huang–Rhys factor, barrier and emission that go with it can't be trusted. The zero-phonon line doesn't depend on it.", "These further numbers aren't settled. At a charge of −1 the search for a trapped hole found one that is bound by 1.13 eV, but only 21% of it lies on its leading atom.", "The supercell's shape and volume were held, and the strain around this K reaches its images, so the formation energies may be too high or too low.", "The chemical potentials rest on energies at 0 K in r²SCAN, by our DFT code, of the elements, the host and any competing phases, each relaxed within its symmetry and searched for lower magnetic states in small cells. Those phases were picked from lists of known and predicted crystals by earlier calculations and learned potentials' estimates, so one may have been missed. Unmeasured cells that seem to be only the host with a little of the guest weren't counted.", "The potentials depend on a compound of which our lists have no measured structure. If it isn't really so stable, the defect would usually cost less."], "on HSE06": ["Our DFT code then relaxed the perfect cell and three of the defect's structures in HSE06, on the same lattice. The perfect cell's atoms hardly moved. The valence-band top is the perfect cell's highest level, moved by HSE06's step from its k-point to the true top, and the gap of 1.4 eV is HSE06's by our DFT code.", "At each structure's end our DFT code searched for a lower electronic state, with the net spin free. The atoms were held in that search, so it can miss a state that is lower only once they have moved. For the states that count it found none more than 0.03 eV lower.", "With r²SCAN, VASP also relaxed the states that are stable or nearly so in a larger supercell, of 128 atoms whose images lie 16.0 Å apart, and corrected them likewise. That changed their energies by +0.93 eV at 0, +0.27 eV at −1 and −0.05 eV at −2. In that cell they and the perfect crystal were last relaxed with four k-points in place of one, which by itself changed their energies by up to 0.30 eV. HSE06 wasn't run in that cell, and its energies at those charges are given the same changes. A still larger cell might move a level by up to as much again, either way. Any other charge takes the change of the nearest one that was repeated.", "As the Fermi level rises through the gap, the defect's charge goes from 0 to −1, then −2. (0/−1) lies 0.52 eV above the valence-band top and 0.84 eV below the conduction-band bottom. (−1/−2) lies 0.73 eV above the valence-band top and 0.62 eV below the conduction-band bottom. No positive state was found to be stable in the gap.", "Counting from the valence-band top, the study from r²SCAN's energies, in the same gap, has (0/−1) at 0.44 eV; (−1/−2) at 0.78 eV.", "At a charge of −2, it has 4 As at 2.81 to 2.95 Å and 2 Ga at 3.24 to 3.30 Å, where Ga had 4 As at 2.45 Å, and lies 1.1 Å off the site, and one As atom has moved 1.4 Å away from the defect's site. At a charge of −1, with one unpaired electron and 60% of the atoms' spin on three As, it has 4 As at 2.78 to 3.02 Å and 2 Ga at 3.29 to 3.32 Å, where Ga had 4 As at 2.45 Å, and lies 1.2 Å off the site, and one As atom has moved 1.2 Å away from the defect's site. At a charge of 0, it has 6 As at 2.85 to 3.38 Å and 4 Ga at 3.32 to 3.47 Å, where Ga had 4 As at 2.45 Å, and lies 1.3 Å off the site, and one As atom has moved 1.2 Å away from the defect's site, and two As have formed a bond of 2.61 Å.", "The defect's own relaxation in HSE06 gained 0.02 eV at 0, 0.01 eV at −1 and 0.01 eV at −2.", "At a charge of −2 the defect can capture a hole from the valence-band top, which frees 0.73 eV. The atoms then move, by 6.2 amu^½ Å in mass-weighted distance, and give 0.36 eV to phonons. By the forces that set off that motion, the phonons' mean energy is 15 meV. Any error in HSE06's gap passes into these energies. This hybrid's light, as it's calculated here, wasn't checked against measurement. In r²SCAN a larger supercell with four k-points makes the relaxation energy 44% lower. If the defect's level is nearly degenerate, those four can hide a real Jahn–Teller distortion, and that cell's value may itself be too low. Neither cell's value is known to be right. This capture's own is the first cell's, so it and the distance, Huang–Rhys factor, barrier and emission that go with it can't be trusted. The zero-phonon line doesn't depend on it.", "The charge −1 is stable by only 0.10 eV, which is within this method's error, so it may not be stable at all."], "on DD-RSH-CAM": ["Our DFT code then relaxed the perfect cell and three of the defect's structures in DD-RSH-CAM, on the same lattice. The perfect cell's atoms hardly moved. The valence-band top is the perfect cell's highest level, moved by DD-RSH-CAM's step from its k-point to the true top, and the gap of 1.6 eV is DD-RSH-CAM's by our DFT code. DD-RSH-CAM's share of exact exchange falls from 100% at short range to 9% at long range, which is the inverse of the crystal's electronic permittivity, and is half way between at 0.4 Å.", "At each structure's end our DFT code searched for a lower electronic state, with the net spin free. The atoms were held in that search, so it can miss a state that is lower only once they have moved. For the states that count it found none more than 0.03 eV lower.", "With r²SCAN, VASP also relaxed the states that are stable or nearly so in a larger supercell, of 128 atoms whose images lie 16.0 Å apart, and corrected them likewise. That changed their energies by +0.93 eV at 0, +0.27 eV at −1 and −0.05 eV at −2. In that cell they and the perfect crystal were last relaxed with four k-points in place of one, which by itself changed their energies by up to 0.30 eV. DD-RSH-CAM wasn't run in that cell, and its energies at those charges are given the same changes. A still larger cell might move a level by up to as much again, either way. Any other charge takes the change of the nearest one that was repeated.", "As the Fermi level rises through the gap, the defect's charge goes from 0 to −1, then −2. (0/−1) lies 0.59 eV above the valence-band top and 0.98 eV below the conduction-band bottom. (−1/−2) lies 0.80 eV above the valence-band top and 0.77 eV below the conduction-band bottom. No positive state was found to be stable in the gap.", "Counting from the valence-band top, the study from r²SCAN's energies, in HSE06's gap of 1.4 eV, has (0/−1) at 0.44 eV; (−1/−2) at 0.78 eV. That puts (0/−1) 0.91 eV and (−1/−2) 0.58 eV below HSE06's conduction-band bottom.", "At a charge of −2, it has 4 As at 2.80 to 2.92 Å and 2 Ga at 3.22 to 3.29 Å, where Ga had 4 As at 2.45 Å, and lies 1.1 Å off the site, and one As atom has moved 1.4 Å away from the defect's site. At a charge of −1, with one unpaired electron and 60% of the atoms' spin on three As, it has 4 As at 2.78 to 2.99 Å and 2 Ga at 3.29 to 3.31 Å, where Ga had 4 As at 2.45 Å, and lies 1.2 Å off the site, and one As atom has moved 1.2 Å away from the defect's site. At a charge of 0, it has 6 As at 2.85 to 3.35 Å and 4 Ga at 3.31 to 3.46 Å, where Ga had 4 As at 2.45 Å, and lies 1.3 Å off the site, and one As atom has moved 1.2 Å away from the defect's site, and two As have formed a bond of 2.61 Å.", "The defect's own relaxation in DD-RSH-CAM gained 0.03 eV at 0, 0.02 eV at −1 and 0.02 eV at −2.", "At a charge of −2 the defect can capture a hole from the valence-band top, which frees 0.80 eV. The atoms then move, by 6.4 amu^½ Å in mass-weighted distance, and give 0.37 eV to phonons. By the forces that set off that motion, the phonons' mean energy is 15 meV. Any error in DD-RSH-CAM's gap passes into these energies. This hybrid's light, as it's calculated here, wasn't checked against measurement. In r²SCAN a larger supercell with four k-points makes the relaxation energy 44% lower. If the defect's level is nearly degenerate, those four can hide a real Jahn–Teller distortion, and that cell's value may itself be too low. Neither cell's value is known to be right. This capture's own is the first cell's, so it and the distance, Huang–Rhys factor, barrier and emission that go with it can't be trusted. The zero-phonon line doesn't depend on it.", "The charge −1 is stable by only 0.11 eV, which is within this method's error, so it may not be stable at all."]}, "run_times": ["HSE06 single point, with a search for lower states, in our DFT code (54 atoms): 153 s on 8 vCPUs (AMD EPYC).", "HSE06 relaxation, with a search for lower states, in our DFT code (54 atoms): 97 s on 8 vCPUs (AMD EPYC).", "HSE06 band edges of the host in our DFT code (2 atoms): 4 s on 16 vCPUs (AMD EPYC).", "HSE06 relaxation, with a search for lower states, in our DFT code, 3 runs (54 atoms): 13 to 19 s each on one H200.", "DD-RSH-CAM single point, with a search for lower states, in our DFT code (54 atoms): 197 s on 8 vCPUs (AMD EPYC).", "DD-RSH-CAM relaxation, with a search for lower states, in our DFT code (54 atoms): 93 s on 8 vCPUs (AMD EPYC).", "DD-RSH-CAM band edges of the host in our DFT code (2 atoms): 6 s on 16 vCPUs (AMD EPYC).", "DD-RSH-CAM relaxation, with a search for lower states, in our DFT code, 3 runs (54 atoms): 19 to 31 s each on one H200.", "HSE06 single point, with a search for lower states, in our DFT code (54 atoms): 13 s on one H200.", "DD-RSH-CAM single point, with a search for lower states, in our DFT code (54 atoms): 15 s on one H200.", "HSE06 single point of a reference in our DFT code, 2 runs (1 to 4 atoms): 9 to 23 s each on 8 vCPUs (AMD EPYC).", "r²SCAN single point, with a search for lower states, in our DFT code, 4 runs (54 atoms): 32 to 103 s each on 8 vCPUs (AMD EPYC, Intel Xeon).", "r²SCAN single point of a reference in our DFT code, 2 runs (1 to 4 atoms): 4 to 6 s each on 8 vCPUs (AMD EPYC, Intel Xeon).", "G₀W₀ of the host in our DFT code (2 atoms): 6 s on 16 vCPUs (AMD EPYC).", "G₀W₀ of a doped supercell in our DFT code, 2 runs (54 atoms): 54 to 57 s each on 16 vCPUs (AMD EPYC)."]}